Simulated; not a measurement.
{"property": "formation energy and charge levels of a defect in a 2D semiconductor or insulator", "host": "monolayer WSe₂ (2H)", "formula": "WSe2", "defect": "a vacancy on a site of W beside a vacancy on a site of Se", "symbol": "v_W–v_Se", "series": ["Atoms on a site of W, beside a vacancy on a site of Se, in monolayer WSe₂, with what is put in changing", "Monolayers with a vacancy on the site of a cation beside a vacancy on the site of an anion, with the host changing"], "method": "Plane-wave PAW DFT in our DFT code, on a free-standing monolayer that repeats only in its plane, with no symmetry and no vibrations. r²SCAN+rVV10 made 82 rough relaxations in a cell of 48 sites at one k-point, from different sites, remade bonds, random moves and net spins, and from the lowest neutral shapes among 120 relaxations in the learned potential PET-MAD and in another. r²SCAN+rVV10 relaxed the lowest few at each charge in the main cell of 108 sites at Γ, and HSE06, which has no dispersion here, relaxed the lowest few of those, and each charge's shape at the next. r²SCAN+rVV10 also tried HSE06's lowest. rev-vdW-DF2 relaxed only r²SCAN+rVV10's lowest, or failing that HSE06's. Each of these three functionals has its own lattice, which is held. Forces were brought under 0.025 eV/Å. The charges from −2 to +2 were tried. The screened hybrid is a single point on HSE06's structure. It is r²SCAN with a share of exact exchange that follows the sheet's calculated screening, from 6% at short range to 100% at long range. Spin–orbit coupling is only in the values that name it, which are single points with any moment along the normal. Each listed charge's lowest state in the main cell was tested by our DFT code's search for lower electronic states. A charged cell is corrected to a lone defect by our own form of the dielectric-slab correction (after Komsa and others, Phys. Rev. X 4, 031044), with r²SCAN+rVV10's static polarisabilities and the far atoms' potentials.", "lab_check_and_known_error": "This kind missed its lab check for levels, sites and ionisation energies, and passed it for the type of doping. The levels were measured by tunnelling in Mo and W dichalcogenides on substrates, while these sheets are free, and are themselves uncertain by 0.1 to 0.35 eV. With spin–orbit shifts added, HSE06's one-electron levels missed 21 measured depths by 0.30 eV on average (14% of the gap, against a mark of 10%), mostly by being shallower, and ordered 87% of clearly different pairs rightly. Its charge transition levels missed 12 by 0.29 eV (15%), the screened hybrid's by 0.27 (14%), and both ordered only 55% rightly. HSE06 had the measured type of doping in 24 of 26 cases, and the site, shape or spin in 10 of 14, some of them measured on thicker crystals, and two hosts' ionisation energies missed by 3% on average. Before doubtful measurements were set aside those were 25 of 29, 10 of 15 and, for three hosts, 6%. No formation energy was checked against a measurement. In r²SCAN+rVV10, and mostly in Mo and W dichalcogenides, a cell about twice as large moved formation energies and levels by 0.02 eV on average (under 1% of the mean energy or gap), though a shallow carrier's can move by 0.2. In that functional VASP repeated 49 formation energies to 0.02 eV on average (0.7% of their mean size), and 99 levels to under 0.01 eV (0.3% of the gap). In 59 cases from across this kind, a search with three times the starts found an HSE06 state that was over 0.1 eV lower (4% of a typical gap) at 10 of 195 charges, by up to 0.85 eV, though at none in a Mo or W dichalcogenide.", "definitions": "A defect counts as named while its guests stay near their sites and no other atom leaves its own by most of a bond. Other defects of the same atoms, such as swaps, weren't searched in full. Charge transition levels are thermodynamic, between the lowest shapes and spins found at each charge, and include the weakly screened energy of charging a sheet in vacuum. Of the band gaps, only the screened hybrid's and G₀W₀'s have that energy too, so a level just beyond another method's edge (a negative depth) can be inside a free sheet's gap. The screened hybrid's depths can be a few tenths of an eV too large, as its gap is mostly wider than G₀W₀'s and lacks spin–orbit coupling. A substrate or a dielectric would narrow the gap, and make donors and acceptors shallower. A carrier spreads over the cell if its mean weight on the outer half of the atoms is over 60% of that on all. A charge that is only such a carrier isn't counted, and a method that doesn't hold a charge has no value for its levels. A defect that is positive at mid-gap acts as a donor, and one that is negative as an acceptor, while a neutral one may still be a deep trap. There two charges are given where a level lies within 0.1 eV, and a neutral defect's spread carrier counts as given up. The screening length is 2π times the in-plane polarisability. One-electron levels are Kohn–Sham eigenvalues above that method's valence band, aligned by the far atoms with no charge correction. They're among the ten bands on either side of the last filled one, less those that spread over the cell. Without spin or spin–orbit coupling each holds two electrons. HSE06's solid reservoirs have r²SCAN+rVV10's cells, which are scaled to its own minimum unless they hold layers, chains or molecules. In a limit that is rich in one of the host's elements, the monolayer sets the other's, and no further compound is considered. A method in which the monolayer is unstable against its elements has no such limits. Heights count from the bent sheet, and nearest atoms are in Å from the defect's middle, with z along the normal. Moments are Hirshfeld's. A small v is a vacancy.", "notes": ["In HSE06 the level to the charge +2 lies well inside the valence band, and isn't listed.", "In HSE06 the charge +1 is stable over less than 0.15 eV, which is within the method's error.", "In HSE06 the charge -2 is stable over less than 0.15 eV, which is within the method's error."], "host_values": {"lattice_constants_Å": {"HSE06": [3.287], "r²SCAN+rVV10": [3.299], "rev-vdW-DF2": [3.304]}, "bonds_in_HSE06_Å": {"W–Se": [2.52]}, "band_gap_eV": {"HSE06": 2.08, "screened hybrid": 2.58, "r²SCAN+rVV10": 1.7, "rev-vdW-DF2": 1.6, "r²SCAN+rVV10 with spin–orbit coupling": 1.41, "G₀W₀ from r²SCAN, on HSE06's structure": 2.35}, "valence_band_from_the_vacuum_eV": {"HSE06": -5.47, "screened hybrid": -5.77, "r²SCAN+rVV10": -5.34, "rev-vdW-DF2": -5.31, "r²SCAN+rVV10 with spin–orbit coupling": -5.09}, "static_screening_length_in_r²SCAN+rVV10_Å": 44.1, "formation_energy_eV_per_formula_unit": {"HSE06": -1.94, "r²SCAN+rVV10": -1.62, "rev-vdW-DF2": -1.48}}, "formation_energy_when_neutral_eV": {"from bcc W and solid Se (P3_121)": {"HSE06": 6.85, "r²SCAN+rVV10": 6.36, "rev-vdW-DF2": 6.01}, "W-rich": {"HSE06": 5.87, "r²SCAN+rVV10": 5.55, "rev-vdW-DF2": 5.27}, "Se-rich": {"HSE06": 4.9, "r²SCAN+rVV10": 4.74, "rev-vdW-DF2": 4.53}}, "energy_to_part_it_into_its_two_neutral_defects_eV": {"HSE06": 2.16, "r²SCAN+rVV10": 2.02, "rev-vdW-DF2": 1.83}, "charge_with_the_Fermi_level_at_mid_gap": {"HSE06": "0 or -1", "screened hybrid": "0 or -1", "r²SCAN+rVV10": "0 or -1", "rev-vdW-DF2": "0 or -1"}, "charges_stable_within_the_gap": {"HSE06": [1, 0, -1, -2], "screened hybrid": [1, 0, -1, -2]}, "charge_transition_levels": [{"transition": "(+1/0)", "from_the_vacuum_eV": {"HSE06": -5.46, "screened hybrid": -5.47, "r²SCAN+rVV10": -5.45, "rev-vdW-DF2": -5.46, "r²SCAN+rVV10 with spin–orbit coupling": -5.41}, "above_the_valence_band_eV": {"HSE06": 0.02, "screened hybrid": 0.3, "r²SCAN+rVV10": -0.11, "rev-vdW-DF2": -0.14, "r²SCAN+rVV10 with spin–orbit coupling": -0.32}, "below_the_conduction_band_eV": {"HSE06": 2.06, "screened hybrid": 2.28, "r²SCAN+rVV10": 1.81, "rev-vdW-DF2": 1.74, "r²SCAN+rVV10 with spin–orbit coupling": 1.73}}, {"transition": "(0/-1)", "from_the_vacuum_eV": {"HSE06": -4.43, "screened hybrid": -4.44, "r²SCAN+rVV10": -4.45, "rev-vdW-DF2": -4.46, "r²SCAN+rVV10 with spin–orbit coupling": -4.41}, "above_the_valence_band_eV": {"HSE06": 1.05, "screened hybrid": 1.33, "r²SCAN+rVV10": 0.9, "rev-vdW-DF2": 0.85, "r²SCAN+rVV10 with spin–orbit coupling": 0.68}, "below_the_conduction_band_eV": {"HSE06": 1.03, "screened hybrid": 1.25, "r²SCAN+rVV10": 0.8, "rev-vdW-DF2": 0.75, "r²SCAN+rVV10 with spin–orbit coupling": 0.73}}, {"transition": "(-1/-2)", "from_the_vacuum_eV": {"HSE06": -3.45, "screened hybrid": -3.47, "r²SCAN+rVV10": -3.5, "rev-vdW-DF2": -3.6, "r²SCAN+rVV10 with spin–orbit coupling": -3.48}, "above_the_valence_band_eV": {"HSE06": 2.02, "screened hybrid": 2.29, "r²SCAN+rVV10": 1.84, "rev-vdW-DF2": 1.71, "r²SCAN+rVV10 with spin–orbit coupling": 1.61}, "below_the_conduction_band_eV": {"HSE06": 0.05, "screened hybrid": 0.28, "r²SCAN+rVV10": -0.14, "rev-vdW-DF2": -0.11, "r²SCAN+rVV10 with spin–orbit coupling": -0.19}}], "agreement_of_the_methods": "HSE06, r²SCAN+rVV10 and rev-vdW-DF2 agree on the sign of the formation energy from the elements, and span 0.84 eV, or 12% of the largest. HSE06, screened hybrid, r²SCAN+rVV10 and rev-vdW-DF2 agree on its charge at mid-gap, though a level lies close to there. From the vacuum, the 4 functionals' (+1/0) levels span 0.02 eV, or 1% of HSE06's gap. From the vacuum, the 4 functionals' (0/-1) levels span 0.03 eV, or 1% of HSE06's gap. From the vacuum, the 4 functionals' (-1/-2) levels span 0.15 eV, or 7% of HSE06's gap.", "states": [{"charge": 1, "method": "HSE06", "net_spin_μB": 1, "structure": "One Se lies 1.15 Å sideways from a site of W, with 2 W at 2.39 Å. From it, that site's other neighbours are 4 Se at 3.17 Å. A site of Se is empty, and around it W–W is 2.91 Å, against 3.29 Å in the perfect sheet. A site of Se is empty, and around it W–W is 2.91 Å, against 3.29 Å in the perfect sheet. Of the host's atoms, these have drawn together: W–W from 3.29 to 2.91 Å.", "largest_moments_μB": ["Se 0.24", "Se 0.24", "Se 0.24", "Se 0.24"], "Bader_charges_e": ["Se -0.51"], "one_electron_levels_in_the_gap_eV": {"HSE06": ["0.82: up, empty, 66% on W, 34% on Se", "1.39: up, empty, 63% on W, 37% on Se", "1.81 (×3): up, empty, 59% on W, 41% on Se", "0.57: down, empty, 92% on Se, 8% on W", "0.79: down, empty, 65% on W, 35% on Se", "1.38: down, empty, 64% on W, 36% on Se", "1.77: down, empty, 74% on W, 26% on Se", "1.83: down, empty, 56% on Se, 44% on W", "1.88: down, empty, 54% on W, 46% on Se", "2.06: down, empty, 69% on W, 31% on Se"], "r²SCAN+rVV10 with spin–orbit coupling": ["0.04: empty", "0.30 (×2): empty", "0.80 (×2): empty", "1.14 (×2): empty", "1.19 (×2): empty", "1.22: empty", "1.26: empty", "1.34 (×2): empty"]}, "charge_correction_eV": 0.71, "nearest_atoms": ["Se 0.00 -0.08 0.00", "W -1.46 1.81 0.00", "W 1.46 1.81 0.00", "Se 1.68 -2.24 1.60", "Se -1.68 -2.24 1.60", "Se -1.68 -2.24 -1.61", "Se 1.68 -2.24 -1.61", "Se 3.15 0.67 1.60", "Se -3.15 0.67 -1.61", "Se -3.15 0.67 1.60", "Se 3.15 0.67 -1.61", "Se -1.61 3.54 1.72", "Se -1.61 3.54 -1.72", "Se 1.61 3.54 1.72", "Se 1.61 3.54 -1.72", "W 3.34 -1.28 0.00", "W -3.34 -1.28 0.00", "W 1.77 -4.14 0.00", "W -1.77 -4.14 0.00"], "next_states_found": [{"higher_by_eV": {"HSE06": 0.48}, "net_spin_μB": 3, "structure": "One Se lies 1.27 Å sideways from a site of W, with 2 W at 2.39 Å. From it, that site's other neighbours are 4 Se at 3.23 Å. A site of Se is empty, and around it W–W is 3.08 Å, against 3.29 Å in the perfect sheet. A site of Se is empty, and around it W–W is 3.08 Å, against 3.29 Å in the perfect sheet."}]}, {"charge": 0, "method": "HSE06", "net_spin_μB": 0, "structure": "One Se lies 1.09 Å sideways from a site of W, with 2 W at 2.41 Å. From it, that site's other neighbours are 4 Se at 3.15 (×2) and 3.20 (×2) Å. A site of Se is empty, and around it W–W is 2.87 Å, against 3.29 Å in the perfect sheet. A site of Se is empty, and around it W–W is 2.87 Å, against 3.29 Å in the perfect sheet. Of the host's atoms, these have drawn together: W–W from 3.29 to 2.87 Å.", "Bader_charges_e": ["Se -0.46"], "one_electron_levels_in_the_gap_eV": {"HSE06": ["0.16: up, filled, 90% on Se, 9% on W", "0.99: up, empty, 66% on W, 34% on Se", "1.51: up, empty, 63% on W, 37% on Se", "1.88: up, empty, 51% on Se, 49% on W", "1.91: up, empty, 68% on W, 32% on Se", "2.01: up, empty, 60% on W, 40% on Se", "0.16: down, filled, 90% on Se, 9% on W", "0.99: down, empty, 66% on W, 34% on Se", "1.51: down, empty, 63% on W, 37% on Se", "1.88: down, empty, 51% on Se, 49% on W", "1.91: down, empty, 68% on W, 32% on Se", "2.01: down, empty, 60% on W, 40% on Se"], "r²SCAN+rVV10 with spin–orbit coupling": ["0.45 (×2): empty", "0.91 (×2): empty", "1.22 (×2): empty", "1.27 (×2): empty", "1.37 (×2): empty"]}, "nearest_atoms": ["Se 0.00 -0.54 0.00", "W -1.44 1.39 0.01", "W 1.43 1.39 -0.01", "Se -1.72 -2.62 -1.62", "Se 1.72 -2.62 1.62", "Se 1.76 -2.62 -1.68", "Se -1.76 -2.62 1.68", "Se 3.15 0.27 1.59", "Se -3.15 0.27 -1.59", "Se 3.15 0.28 -1.61", "Se -3.15 0.28 1.61", "Se -1.61 3.13 -1.71", "Se 1.61 3.13 1.71", "Se -1.61 3.13 1.72", "Se 1.61 3.13 -1.72", "W 1.77 -4.48 0.00", "W -1.77 -4.48 0.00", "W 3.36 -1.68 -0.02", "W -3.36 -1.68 0.02"], "next_states_found": [{"higher_by_eV": {"HSE06": 0.18}, "net_spin_μB": 2, "structure": "One Se lies 1.18 Å sideways from a site of W, with 2 W at 2.38 Å. From it, that site's other neighbours are 4 Se at 3.17 Å. A site of Se is empty, and around it W–W is 2.87 Å, against 3.29 Å in the perfect sheet. A site of Se is empty, and around it W–W is 2.87 Å, against 3.29 Å in the perfect sheet. Of the host's atoms, these have drawn together: W–W from 3.29 to 2.87 Å."}]}, {"charge": -1, "method": "HSE06", "net_spin_μB": 1, "structure": "One Se lies 1.12 Å sideways from a site of W, with 2 W at 2.40 Å. From it, that site's other neighbours are 4 Se at 3.17 Å. A site of Se is empty, and around it W–W is 2.82 Å, against 3.29 Å in the perfect sheet. A site of Se is empty, and around it W–W is 2.82 Å, against 3.29 Å in the perfect sheet. Of the host's atoms, these have drawn together: W–W from 3.29 to 2.82 Å.", "largest_moments_μB": ["W 0.32", "W 0.32", "W 0.11", "W 0.11"], "Bader_charges_e": ["Se -0.41"], "one_electron_levels_in_the_gap_eV": {"HSE06": ["0.34: up, filled, 91% on Se, 9% on W", "0.47: up, filled, 65% on W, 35% on Se", "1.64: up, empty, 62% on W, 38% on Se", "1.91: up, empty, 72% on W, 28% on Se", "1.96 (×2): up, empty, 52% on Se, 48% on W", "0.33: down, filled, 91% on Se, 9% on W", "1.28: down, empty, 69% on W, 31% on Se", "1.73: down, empty, 63% on W, 37% on Se", "1.96: down, empty, 57% on Se, 43% on W"], "r²SCAN+rVV10 with spin–orbit coupling": ["0.14 (×2): filled", "0.28: filled", "0.69: empty", "1.05: empty", "1.10: empty", "1.28 (×2): empty", "1.31: empty", "1.37: empty"]}, "charge_correction_eV": 0.76, "nearest_atoms": ["Se 0.00 -0.52 -0.01", "W 1.41 1.42 0.00", "W -1.41 1.42 0.00", "Se 1.71 -2.62 1.64", "Se 1.72 -2.62 -1.65", "Se -1.72 -2.62 -1.64", "Se -1.72 -2.62 1.65", "Se 3.11 0.25 1.58", "Se -3.12 0.25 1.58", "Se -3.12 0.25 -1.58", "Se 3.12 0.25 -1.59", "Se -1.60 3.15 1.72", "Se -1.61 3.15 -1.72", "Se 1.60 3.15 1.72", "Se 1.60 3.15 -1.72", "W 1.70 -4.51 0.00", "W -1.70 -4.51 0.00", "W -3.34 -1.73 0.00", "W 3.34 -1.73 0.00"], "next_states_found": [{"higher_by_eV": {"HSE06": 0.4}, "net_spin_μB": 3, "structure": "A site of W is empty, and around it Se–Se is 3.09, 3.15 (×2), 3.20 (×2) and 3.29 Å, against 3.29 and 3.32 Å in the perfect sheet. A site of Se is empty, and around it W–W is 3.14 Å, against 3.29 Å in the perfect sheet. The two sites are 2.52 Å apart."}]}, {"charge": -2, "method": "HSE06", "net_spin_μB": 0, "structure": "One Se lies 1.14 Å sideways from a site of W, with 2 W at 2.40 Å. From it, that site's other neighbours are 4 Se at 3.15 Å. A site of Se is empty, and around it W–W is 2.79 Å, against 3.29 Å in the perfect sheet. A site of Se is empty, and around it W–W is 2.79 Å, against 3.29 Å in the perfect sheet. Of the host's atoms, these have drawn together: W–W from 3.29 to 2.79 Å.", "Bader_charges_e": ["Se -0.38"], "one_electron_levels_in_the_gap_eV": {"HSE06": ["0.50: filled, 92% on Se, 8% on W", "0.75: filled, 67% on W, 32% on Se", "1.81: empty, 62% on W, 38% on Se", "2.01: empty, 58% on Se, 42% on W"], "r²SCAN+rVV10 with spin–orbit coupling": ["0.29 (×2): filled", "0.51 (×2): filled", "1.19 (×2): empty", "1.34 (×2): empty"]}, "charge_correction_eV": 3.01, "nearest_atoms": ["Se 0.00 -0.10 0.00", "W -1.39 1.85 0.00", "W 1.39 1.86 0.00", "Se -1.68 -2.20 1.63", "Se 1.68 -2.20 1.63", "Se -1.69 -2.20 -1.63", "Se 1.68 -2.20 -1.63", "Se 3.09 0.65 1.57", "Se 3.09 0.65 -1.57", "Se -3.09 0.65 1.57", "Se -3.09 0.65 -1.57", "W 1.62 -4.12 0.00", "W -1.63 -4.12 0.00", "Se -1.60 3.57 1.73", "Se -1.60 3.57 -1.73", "Se 1.60 3.57 1.73", "Se 1.60 3.57 -1.73", "W 3.33 -1.35 0.00", "W -3.33 -1.35 0.00"], "next_states_found": [{"higher_by_eV": {"HSE06": 0.3}, "net_spin_μB": 2, "structure": "One Se lies 1.14 Å sideways from a site of W, with 2 W at 2.39 Å. From it, that site's other neighbours are 4 Se at 3.17 Å. A site of Se is empty, and around it W–W is 3.12 Å, against 3.29 Å in the perfect sheet. A site of Se is empty, and around it W–W is 3.12 Å, against 3.29 Å in the perfect sheet."}]}], "lowest_neutral_shapes_of_the_search": [{"method": "r²SCAN+rVV10, roughly, in the small cell", "above_the_lowest_eV": 0.0, "net_spin_μB": 0, "structure": "One Se lies 1.08 Å sideways from a site of W, with 2 W at 2.42 Å. From it, that site's other neighbours are 4 Se at 3.14 (×2) and 3.20 (×2) Å. A site of Se is empty, and around it W–W is 2.91 Å, against 3.30 Å in the perfect sheet. A site of Se is empty, and around it W–W is 2.91 Å, against 3.30 Å in the perfect sheet. Of the host's atoms, these have drawn together: W–W from 3.30 to 2.91 Å."}, {"method": "r²SCAN+rVV10, roughly, in the small cell", "above_the_lowest_eV": 1.45, "net_spin_μB": 0, "structure": "One Se lies 1.45 Å from the sheet's middle plane, in a hollow, with 2 W at 2.60 and 2.72 Å and 1 Se at 2.79 Å. A site of W is empty, and around it Se–Se is 3.07, 3.24 (×2) and 3.41 Å, against 3.30 and 3.33 Å in the perfect sheet. A site of Se is empty, and around it W–W is 3.22 Å, against 3.30 Å in the perfect sheet. A site of Se is empty, and around it W–W is 3.31 Å, against 3.30 Å in the perfect sheet."}], "run_times": ["r²SCAN+rVV10 single point in our DFT code (48 atoms): 18 s on 4 vCPUs (AMD EPYC).", "r²SCAN+rVV10 rough relaxations of the search, up to eight in turn, in our DFT code, 21 runs (46 atoms): 68 to 975 s each on 4 vCPUs (AMD EPYC, Intel Xeon).", "relaxations with a learned potential, and not DFT (46 atoms): 3 s on one shared H100.", "relaxations with the learned potential PET-MAD, and not DFT (46 atoms): 75 s on 16 vCPUs (Intel Xeon).", "r²SCAN+rVV10 single point in our DFT code, 7 runs (106 to 108 atoms): 36 to 112 s each on 16 vCPUs (AMD EPYC).", "r²SCAN+rVV10 relaxation in our DFT code, 14 runs (106 atoms): 80 to 271 s each on 16 vCPUs (AMD EPYC, Intel Xeon).", "HSE06 single point in our DFT code (108 atoms): 14 s on one H200.", "HSE06 relaxation in our DFT code, 4 runs (106 atoms): 181 to 793 s each on 16 vCPUs (AMD EPYC, Intel Xeon).", "HSE06 relaxation in our DFT code, 7 runs (106 atoms): 16 to 49 s each on one H200.", "HSE06 relaxation in our DFT code, 2 runs (106 atoms): 22 s each on one H100.", "HSE06 search for a lower electronic state in our DFT code (106 atoms): 1,555 s on 32 vCPUs (Intel Xeon).", "HSE06 search for a lower electronic state in our DFT code (106 atoms): 127 s on one H100.", "r²SCAN+rVV10 search for a lower electronic state in our DFT code, 6 runs (106 atoms): 262 to 1,374 s each on 16 vCPUs (AMD EPYC, Intel Xeon).", "screened hybrid single point in our DFT code (108 atoms): 24 s on one H100.", "screened hybrid single point with a search for a lower electronic state in our DFT code (106 atoms): 142 s on one H100.", "rev-vdW-DF2 single point in our DFT code (108 atoms): 27 s on 16 vCPUs (AMD EPYC).", "rev-vdW-DF2 relaxation with a search for a lower electronic state in our DFT code, 5 runs (106 atoms): 70 to 383 s each on 16 vCPUs (AMD EPYC).", "r²SCAN+rVV10 spin–orbit single point in our DFT code (108 atoms): 14 s on one H100.", "r²SCAN+rVV10 spin–orbit single point with a search for a lower electronic state in our DFT code (106 atoms): 48 s on one H100.", "HSE06 search for a lower electronic state in our DFT code, 4 runs (106 atoms): 37 to 58 s each on one H200.", "screened hybrid single point with a search for a lower electronic state in our DFT code, 4 runs (106 atoms): 42 to 102 s each on one H200.", "r²SCAN+rVV10 spin–orbit single point with a search for a lower electronic state in our DFT code, 4 runs (106 atoms): 18 to 36 s each on one H200."]}